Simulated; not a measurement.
{"material": "amorphous Si₂₉Te₃₉S₃₂", "family": "selector and phase-change alloys", "design": {"base": "Te", "second": "Si", "second_percent": 29, "third": "S", "third_percent": 32, "fourth": null, "fourth_percent": 0}, "nominal_atomic_percent": {"S": 32.0, "Si": 29.0, "Te": 39.0}, "method": "One cell of this glass, which learned potentials quenched from the melt and DFT then relaxed. One cell's values scatter about the glass's. The melts were cooled under a load, which was chosen to bring six trial glasses near their measured densities. So fast a quench leaves more disorder than a real glass has, and the composition may really crystallise or unmix. VASP then calculated the cells in r²SCAN+rVV10 at one k-point, without spin. A learned potential proposes how the ions follow a strain or a field, and directions in which it slides are pinned. That can leave one cell's modulus a fifth too high. The moduli are Voigt's averages, an upper bound. Neighbours are counted within 0.4 Å of the sum of their covalent radii but not across four-membered rings, and their means are over the atoms. The mean bond length averages each kind of bond's median. The formation energy is from the elements' crystals and molecules, with no correction. The electrons' responses are plain r²SCAN's. The spectrum is of independent electrons on a finer mesh, with the empty bands raised by HSE06's shift. Tauc's line is fitted where α is 100,000 to 400,000 per cm. The index is at 1550 nm, from that spectrum alone. The index leaves out the defects' absorption, below the Tauc gap or under 0.25 eV in r²SCAN. A nearly gapless cell's index can be a fifth from the others'.", "check_against_measurements": {"summary": "Against measurements on chalcogenide films and glasses, this method's mean error, and its root-mean-square error in a change, were: density 3% low and 4% (32 cases, and 1 with no value); Young's modulus 14% low and 20% (32 cases); index 7% high and 11% (18 cases); dielectric constant κ 4% high and 24% (8 cases, and 2 with no value); Tauc gap 22% low and 29% (27 cases). Over amorphous materials of all sorts, they were 1% high and 2% for 50 bond lengths, and 1% high and 13% for 53 coordination numbers. Between like materials the Tauc gap did no better than predicting no change. There were too few cases to judge dielectric constant κ. No formation energy or thermal conductivity was compared.", "properties": {"density": {"bar": "met", "least_change_taken_as_resolved": "10%"}, "Young's modulus": {"bar": "missed, with an error in a change of 20%, against a bar of 13% and 44% for predicting no change", "least_change_taken_as_resolved": "22%"}, "refractive index": {"bar": "missed, with an error in a change of 11%, against a bar of 3.5% and 22% for predicting no change", "least_change_taken_as_resolved": "13%"}, "mean bond length": {"bar": "missed, with an error in a change of 2.7% among films, against a bar of 2% and 22% for predicting no change", "least_change_taken_as_resolved": "4%"}, "mean coordination number": {"bar": "missed, with an error in a change of 13% (15% among films), against a bar of 10% and 69% for predicting no change", "least_change_taken_as_resolved": "17%"}}, "failed": {"Tauc gap, between like materials": "an error in a change of 29%, against a bar of 9% and 24% for predicting no change"}}, "atoms_in_the_cell": {"S": 32, "Si": 29, "Te": 39}, "density_g_per_cm3": 3.474, "youngs_modulus_gpa": 14.239, "mean_coordination": 2.62, "mean_bond_length_angstrom": 2.372, "formation_energy_ev_per_atom": -0.278, "bulk_modulus_gpa": 11.695, "shear_modulus_gpa": 5.489, "failures": [], "structure_from_the_learned_potential": {"cubic_cell_side_angstrom": 14.86, "positions_angstrom": {"S": [[0.355, 3.422, 8.881], [9.455, 4.797, 1.023], [6.152, 4.117, 2.379], [3.958, 12.761, 4.274], [0.099, 14.682, 14.116], [4.049, 6.986, 4.111], [12.153, 3.594, 9.789], [2.112, 9.454, 0.34], [10.386, 13.025, 4.49], [7.769, 10.541, 11.567], [10.63, 2.534, 12.457], [2.419, 10.048, 3.852], [6.75, 7.157, 0.748], [14.343, 2.796, 12.387], [1.808, 9.688, 11.952], [9.447, 10.007, 5.972], [2.551, 12.607, 14.599], [11.986, 8.006, 11.422], [8.402, 12.395, 14.535], [14.149, 11.266, 13.768], [12.802, 10.373, 4.535], [9.408, 7.598, 13.696], [9.43, 5.619, 10.985], [14.336, 7.779, 14.094], [5.253, 9.546, 13.432], [0.058, 12.542, 2.087], [12.231, 5.367, 13.32], [14.855, 6.131, 10.886], [5.263, 9.787, 6.159], [10.508, 12.258, 9.049], [10.892, 11.462, 12.663], [2.191, 14.318, 11.494]], "Si": [[12.497, 2.24, 11.412], [4.216, 13.716, 11.076], [5.017, 7.623, 5.91], [8.731, 11.758, 4.962], [3.545, 6.757, 7.5], [2.184, 14.476, 13.628], [0.443, 12.715, 0.016], [10.739, 6.576, 12.389], [0.517, 4.025, 10.954], [3.202, 8.941, 13.42], [5.765, 11.141, 12.085], [12.988, 13.492, 2.323], [8.168, 4.715, 2.753], [0.585, 9.577, 13.707], [2.134, 8.002, 4.41], [10.512, 12.005, 14.724], [6.044, 13.068, 4.055], [8.244, 6.031, 14.578], [10.519, 14.271, 9.801], [12.316, 11.899, 7.925], [3.603, 10.928, 5.366], [2.423, 2.847, 8.93], [8.872, 12.134, 12.457], [11.557, 10.363, 6.266], [10.219, 3.671, 10.683], [5.673, 5.292, 0.628], [11.725, 11.803, 3.335], [11.272, 3.852, 4.213], [13.491, 6.826, 12.393]], "Te": [[10.128, 0.971, 7.832], [4.175, 7.409, 9.827], [13.804, 10.152, 8.99], [12.453, 2.786, 2.202], [12.752, 14.638, 10.97], [5.591, 13.435, 13.162], [3.843, 4.086, 7.138], [12.591, 3.362, 6.276], [1.885, 2.464, 5.554], [5.282, 0.575, 9.566], [1.413, 7.821, 6.852], [7.211, 6.447, 6.365], [2.904, 0.507, 8.13], [8.516, 14.37, 11.309], [8.466, 2.733, 9.148], [6.171, 0.413, 2.778], [8.917, 2.971, 4.375], [1.114, 4.244, 3.663], [3.518, 0.966, 2.247], [13.734, 14.022, 7.656], [2.971, 3.463, 11.279], [7.202, 13.216, 6.296], [0.275, 7.445, 2.899], [11.343, 6.41, 4.022], [6.044, 5.48, 9.154], [14.014, 5.585, 5.112], [2.218, 11.735, 7.309], [13.207, 0.667, 3.851], [3.536, 1.591, 14.415], [3.21, 6.464, 13.046], [12.206, 8.33, 7.622], [6.741, 4.444, 13.335], [4.426, 11.438, 9.995], [0.549, 13.221, 5.619], [8.44, 7.047, 3.756], [7.334, 11.189, 2.957], [3.226, 5.646, 0.799], [11.594, 14.223, 0.377], [10.983, 10.201, 1.537]]}}, "structure_relaxed_by_dft": {"cubic_cell_side_angstrom": 14.826, "positions_angstrom": {"S": [[0.4, 3.644, 8.711], [9.384, 4.829, 1.163], [6.085, 4.167, 2.577], [3.934, 12.909, 4.512], [0.126, 14.628, 14.096], [4.074, 7.142, 4.126], [12.084, 3.61, 9.707], [2.104, 9.403, 0.296], [10.446, 13.068, 4.484], [7.75, 10.443, 11.476], [10.617, 2.452, 12.36], [2.417, 10.149, 3.905], [6.64, 7.131, 0.834], [14.35, 2.784, 12.208], [1.774, 9.58, 11.872], [9.438, 10.066, 5.992], [2.577, 12.536, 14.501], [11.843, 7.962, 11.417], [8.332, 12.308, 14.468], [14.127, 11.247, 13.639], [12.764, 10.33, 4.545], [9.331, 7.533, 13.727], [9.315, 5.528, 11.044], [14.223, 7.78, 14.063], [5.232, 9.35, 13.207], [0.058, 12.315, 2.019], [12.168, 5.314, 13.301], [14.755, 6.185, 10.846], [5.245, 9.892, 6.238], [10.463, 12.145, 9.114], [10.842, 11.395, 12.627], [2.142, 14.24, 11.398]], "Si": [[12.475, 2.243, 11.296], [4.168, 13.667, 10.987], [5.009, 7.752, 5.942], [8.77, 11.842, 4.985], [3.563, 6.804, 7.504], [2.184, 14.397, 13.536], [0.473, 12.642, 14.794], [10.648, 6.507, 12.402], [0.51, 4.104, 10.821], [3.16, 8.852, 13.339], [5.743, 11.028, 11.969], [13.044, 13.426, 2.25], [8.118, 4.753, 2.904], [0.558, 9.531, 13.638], [2.137, 8.097, 4.429], [10.438, 11.941, 14.674], [6.006, 13.158, 4.154], [8.152, 6.013, 14.658], [10.491, 14.165, 9.822], [12.272, 11.79, 7.992], [3.564, 11.007, 5.461], [2.44, 2.975, 8.784], [8.818, 12.043, 12.399], [11.555, 10.31, 6.297], [10.166, 3.63, 10.632], [5.603, 5.244, 0.777], [11.757, 11.808, 3.353], [11.284, 3.747, 4.24], [13.374, 6.813, 12.376]], "Te": [[10.231, 0.947, 7.877], [4.149, 7.405, 9.845], [13.732, 10.029, 9.056], [12.291, 2.757, 2.083], [12.734, 14.575, 10.971], [5.541, 13.307, 13.083], [4.044, 4.178, 7.112], [12.718, 3.162, 6.16], [2.102, 2.459, 5.461], [5.206, 0.589, 9.479], [1.388, 7.764, 6.855], [7.211, 6.564, 6.381], [2.824, 0.594, 8.049], [8.441, 14.293, 11.264], [8.419, 2.639, 9.098], [6.088, 0.607, 3.012], [8.888, 3.006, 4.532], [1.208, 4.078, 3.481], [3.514, 1.128, 2.171], [13.59, 13.948, 7.651], [2.957, 3.504, 11.163], [7.29, 13.372, 6.316], [0.259, 7.509, 2.949], [11.437, 6.305, 4.09], [6.017, 5.439, 9.247], [14.111, 5.481, 4.969], [2.053, 11.7, 7.361], [13.876, 0.801, 3.214], [3.636, 1.496, 14.256], [3.164, 6.351, 13.073], [12.191, 8.214, 7.568], [6.697, 4.347, 13.472], [4.411, 11.401, 9.874], [0.427, 13.168, 5.597], [8.456, 7.094, 3.85], [7.274, 11.268, 3.045], [3.13, 5.54, 0.858], [11.55, 14.132, 0.367], [10.933, 10.202, 1.579]]}}, "run_times": ["melt and quench on a learned NEP in LAMMPS, and an anneal on PET-MAD-S 1.6, 6 runs (100 atoms): 636 to 685 s each on 4 vCPUs (Intel Xeon).", "r²SCAN+rVV10 relaxation in VASP, 6 runs (100 atoms): 364 to 888 s each on 16 vCPUs (AMD EPYC, Intel Xeon).", "r²SCAN response to a field in VASP, 3 runs (100 atoms): 1,116 to 6,728 s each on 16 vCPUs (AMD EPYC, Intel Xeon).", "r²SCAN+rVV10 force constants in VASP, 2 runs (100 atoms): 586 to 594 s each on 16 vCPUs (Intel Xeon).", "r²SCAN+rVV10 elastic constants in VASP, 6 runs (100 atoms): 955 to 1,982 s each on 16 vCPUs (AMD EPYC, Intel Xeon).", "HSE06 levels in VASP, 4 runs (100 atoms): 148 to 274 s each on 16 vCPUs (AMD EPYC, Intel Xeon).", "r²SCAN optical spectrum in VASP, 4 runs (100 atoms): 477 to 952 s each on 16 vCPUs (AMD EPYC, Intel Xeon).", "r²SCAN response to a field in VASP, with no result: 6,300 s on 16 vCPUs (Intel Xeon)."]}